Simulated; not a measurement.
{"formula": "Pr5As2O10Cl", "space_group": "C2/m", "property": "lattice thermal conductivity", "of": {"temperature_K": 300}, "method": {"name": "harmonic phonons by finite displacements in r²SCAN", "program": "Our DFT code for the forces and phonopy 4.13 for the interpolation, with our own scripts for the force constants and sums", "known_error": "In our tests of r²SCAN, 11 of 136 crystals with a measured structure had an imaginary mode, and in 7 crystals whose lowest mode was at 20i to 73i cm⁻¹, VASP's lay within 9 cm⁻¹ of it."}, "notes": ["Wavevectors q are in the reciprocal axes of the conventional cell.", "Our tests of these vibrations against measurement had no crystal with a partly filled 4f shell in the core.", "The remaining notes are on the crystal's structure and ground state.", "Pr is calculated as trivalent, with its 4f electrons held in the core, so their moment and levels are left out. Its PAW file is pslibrary's, regenerated with an added f projector that was set by agreement with VASP.", "Pr's filled 4f level can really lie above the anions' bands, and narrow the gap greatly.", "The gap in r²SCAN is usually too narrow, unless a real 4f level lies inside it."], "caution": "Some of these results are doubtful; see the notes after them.", "structure": {"cell": {"a": 12.607, "b": 5.738, "c": 9.162, "beta": 116.93}, "sites": [["Pr", "2a", 0, 0, 0], ["Pr", "4i", 0.2515, 0, 0.8687], ["Pr", "4i", 0.5023, 0, 0.2944], ["As", "4i", 0.2165, 0, 0.3901], ["O", "4i", 0.3574, 0, 0.3936], ["O", "8j", 0.1197, 0.2539, 0.9158], ["O", "8j", 0.143, 0.2322, 0.2485], ["Cl", "2c", 0, 0, 0.5]], "relaxed_in": "r²SCAN", "starting_structure": "a calculated one from the Materials Project"}, "values": {"conductivity_W_per_m_K": null}, "ground_state": {"method": "r²SCAN", "program": "our DFT code", "energy_above_hull_meV_per_atom": 0, "magnetic_order_without_4f_moments": "none"}, "notes_on_the_results": {"notes": ["No conductivity was calculated, since the Boltzmann equation needs every phonon to be real.", "There are imaginary modes at 2 of the 6 wavevectors that were calculated. The lowest calculated mode is 22i cm⁻¹ at q = (1/2, 1/2, 0). It has 79% of its kinetic energy on Cl and 12% on Pr. Cl moves furthest. So the crystal would probably distort at 0 K, unless zero-point motion prevents it. Heat can make such a structure stable, which harmonic phonons can't show."]}, "run_times": {"this_property": ["Our DFT code, r²SCAN single point, 37 runs (18 atoms, 48 k-points): 28 to 41 s each on 4 vCPUs (AMD EPYC), summing to 22 min.", "Our DFT code, r²SCAN single point, 108 runs (36 atoms, 24 k-points): 20 to 39 s each on 16 vCPUs, summing to 51 min.", "Our DFT code, r²SCAN DFPT permittivity and Born charges with their ground state (18 atoms, 36 k-points, 96-point k-mesh for the field's response in a reduced basis): 12 min on 4 vCPUs (Intel Xeon Platinum 8375C).", "phonopy, phonon spectrum and thermal properties from given force constants (18 atoms): 9 s on 4 vCPUs (AMD EPYC).", "phonopy, phonon density of states from given force constants (18 atoms): 4 s on 4 vCPUs (AMD EPYC).", "Together these used 16 vCPU-hours."]}}